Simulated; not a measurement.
{"formula": "Zr4AlC2", "space_group": "Cmcm", "property": "surface energy and work function", "of": {"face": "(0 1 0)", "termination": "half a plane of Zr, with Zr at 0.92 Å beneath it as cut"}, "method": {"name": "r²SCAN on a slab", "program": "dft", "known_error": "In our r²SCAN tests, work functions were 0.2 eV too low on average and up to 0.7 (37 faces of 16 crystals), and five elements' mean surface energies within 21% of measurement; compounds' are untested."}, "notes": ["The surface stress is rough: in our test on one face of a metal, it went from 0.8 to 1.9 N/m with the mesh and the thickness.", "The cut leaves half of one plane on each side, and a face that ends in a whole plane can have very different values.", "The cut breaks 29.2 Zr–Zr (3.24 to 3.57 Å), 14.6 Zr–Al (2.76 to 3.25 Å) and 9.7 Zr–C (2.42 Å) bonds per nm², for the two new faces together.", "The slab is bare and stoichiometric. A learned potential (PET-OMat) chose its cut and starting positions, from which r²SCAN relaxed it. A reconstruction may have been missed, and no other thickness was tried."], "structure": {"cell": {"a": 3.425, "b": 11.425, "c": 11.982}, "sites": [["Zr", "4a", 0, 0, 0], ["Zr", "4c", 0, 0.4199, 0.25], ["Zr", "8f", 0, 0.261, 0.6051], ["Al", "4c", 0, 0.1098, 0.25], ["C", "8f", 0, 0.3637, 0.0598]], "relaxed_in": "r²SCAN", "starting_structure": "a calculated one from the Alexandria database", "slab": {"atoms": 56, "thickness_A": 11.4, "surface_cell": {"a": 6.85, "b": 11.98, "gamma": 90.0}}}, "values": {"surface_energy_J_per_m2": 2.33, "work_function_eV": 3.0, "tensile_surface_stress_averaged_over_directions_N_per_m": 0.3, "outer_atoms_move_out_from_slab_middle_A": {"Zr": -0.32}}, "ground_state": {"method": "r²SCAN", "program": "dft", "energy_above_hull_meV_per_atom": 62, "magnetic_order": "none"}, "notes_on_the_results": {"notes": ["Another cut of this face gives 2.53 J/m², as the mean of its two sides."]}, "run_times": {"this_property": ["The learned potential PET-OMat, first guess at the structure, which DFT may not use (14 atoms): 10 s on 4 vCPUs (AMD EPYC).", "The learned potential PET-OMat, screening and relaxations of candidate slabs, 3 runs (at most 112 atoms): from 49 s (1 face) to 4.0 min (13 faces) on 16 vCPUs (Intel Xeon), summing to 5.7 min.", "r²SCAN relaxation in a fixed cell (14 atoms, 121 k-points, cell with vacuum, 6 steps): 75 s on 4 vCPUs (Intel Xeon 6975P-C).", "r²SCAN single point, 9 runs: from 16 s (14 atoms, 256 k-points, cell with vacuum) to 77 s (28 atoms, 80 k-points, cell with vacuum) on 16 vCPUs, summing to 6.5 min.", "r²SCAN single point (28 atoms, 80 k-points, cell with vacuum): 8.9 min on 4 vCPUs (AMD EPYC 7R43).", "r²SCAN relaxation in a fixed cell, 4 runs (cell with vacuum): from 52 s (28 atoms, 44 k-points, 6 steps) to 82 s (28 atoms, 33 k-points, 7 steps) on 16 vCPUs (AMD EPYC), summing to 4.1 min.", "Together these used 5.0 vCPU-hours.", "These runs were for 5 cuts of its faces together."]}}